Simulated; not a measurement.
{"formula": "Hf2Pd4ZnAl", "space_group": "P-3m1", "property": "plasma frequency and Fermi velocity", "method": {"name": "r²SCAN", "program": "The DFT code and BoltzTraP2 26.3.1", "known_error": "In our tests on 28 metals, its plasma frequencies missed the measured ones by 13% in the median and were mostly too high, most of all in the magnets Fe and FeSn, at 1.7 and 2.6 times the measured."}, "notes": ["BoltzTraP2 interpolated the bands from 449 irreducible k-points. The sums over the Fermi surface are at 300 K, without spin–orbit coupling. The plasma frequency is Drude's, unscreened. All electrons are taken to have one mean free path λ, which isn't calculated. Correlations that make electrons heavier are left out."], "structure": {"cell": {"a": 4.261, "c": 8.531}, "sites": [["Hf", "2d", "1/3", "2/3", 0.2481], ["Pd", "2d", "1/3", "2/3", 0.5863], ["Pd", "2d", "1/3", "2/3", 0.9116], ["Zn", "1a", 0, 0, 0], ["Al", "1b", 0, 0, 0.5]], "relaxed_in": "r²SCAN", "starting_structure": "a calculated one from the Open Quantum Materials Database"}, "values": {"plasma_frequency_eV": 4.77, "rms_fermi_velocity_1e5_m_per_s": 5.03, "resistivity_times_mean_free_path_1e-16_ohm_m2": 11.7, "lowest_plasma_frequency_eV": 4.03, "highest_plasma_frequency_eV": 5.1, "resistivity_times_mean_free_path_along_best_axis_1e-16_ohm_m2": 10.5, "resistivity_times_mean_free_path_along_worst_axis_1e-16_ohm_m2": 14.9}, "ground_state": {"method": "r²SCAN", "program": "dft", "energy_above_hull_meV_per_atom": 33, "magnetic_order": "none"}, "notes_on_the_results": {"notes": ["The plasma frequency is 5.10 eV in the ab plane and 4.03 along c, with a root mean square of 4.77. On their own k-mesh, these sums have 0.58 states per eV and atom at the Fermi level.", "The resistivity times λ is 10.5 × 10⁻¹⁶ Ω m² in the ab plane and 14.9 along c, with a harmonic mean of 11.7."]}, "run_times": {"this_property": ["r²SCAN single point with band energies (8 atoms, 405 k-points, bands at 69 k-points): 22 s on 4 vCPUs (AMD EPYC).", "r²SCAN single point with band energies, 4 runs (8 atoms, 405 k-points): from 10 s (bands at 198 k-points) to 19 s (bands at 320 k-points) on 16 vCPUs (AMD EPYC), summing to 54 s.", "BoltzTraP2, band interpolation and Boltzmann transport, 3 runs (8 atoms, 4 bands): from 6 s (69 irreducible k-points) to 14 s (449 irreducible k-points) on 4 vCPUs (AMD EPYC), summing to 27 s.", "Together these used 18 vCPU-minutes."]}}